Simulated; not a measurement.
{"formula": "ZrTiF6", "space_group": "R-3m", "property": "surface energy and band edges", "of": {"face": "(0 0 0 1)", "termination": "half a plane of F, with half a plane of Zr at 1.16 Å, half a plane of F at 2.33 Å and Ti at 3.53 Å beneath it as cut"}, "method": {"name": "r²SCAN+U (U = 1.4 eV on Ti) on a slab", "program": "dft"}, "notes": ["The cut isn't flat, but goes round some atoms.", "The cut breaks 10.1 Ti–F (2.11 Å) bonds per nm², for the two new faces together.", "In the slab, the orbitals that have a U started from the crystal's own filling. The free atoms were slightly shaken. The outer ions' other fillings weren't searched, and one may lie lower.", "The slab is bare and stoichiometric. A learned potential (PET-OMat) chose its cut and starting positions, from which r²SCAN+U relaxed it.", "The remaining notes are on the crystal's structure and ground state.", "In our tests on five chlorides and bromides, the gap in r²SCAN with a U was up to 1.5 eV too narrow. We have tested no fluoride, whose gap may be several eV too narrow.", "r²SCAN+U can choose the wrong magnetic order, or give one to a crystal that really has none.", "With a U, an order of the d orbitals can distort a crystal far more than it really does."], "caution": "Some of these results are doubtful; see the notes after them.", "values": {"surface_energy_J_per_m2": null, "ionisation_energy_eV": null, "electron_affinity_eV": null}, "structure": {"cell": {"a": 5.866, "c": 14.2}, "sites": [["Zr", "3a", 0, 0, 0], ["Ti", "3b", 0, 0, 0.5], ["F", "18h", 0.1622, 0.8378, 0.082]], "relaxed_in": "r²SCAN+U (U = 1.4 eV on Ti)", "starting_structure": "a measured one from the Crystallography Open Database", "slab": {"atoms": 48, "thickness_A": 14.2, "surface_cell": {"a": 5.87, "b": 10.16, "gamma": 90.0}}}, "ground_state": {"method": "r²SCAN+U", "program": "dft", "energy_above_hull_meV_per_atom": 34, "magnetic_order": "antiferromagnetic"}, "notes_on_the_results": {"notes": ["The slab, or the cell that it's set against, may not have kept the crystal's state of spins and orbitals. More than 3.5 Å below the face, neighbouring atoms move 0.9 Å against each other as the slab relaxes, so it may no longer be a piece of this crystal. So its figures are unreliable, and none is given as a value.", "The remaining notes are on the crystal's structure and ground state.", "The crystal's structure is within 0.1 Å of space group Fm-3m.", "The crystal's relaxation began in space group Fm-3m with 8 atoms in the primitive cell, and didn't keep that symmetry."], "on_the_method": {"known_error": "None applies, since it gives no value."}}, "run_times": {"this_property": ["The learned potential PET-OMat, first guess at the structure, which DFT may not use (16 atoms): 10 s on 4 vCPUs (Intel Xeon).", "The learned potential PET-OMat, screening and relaxations of candidate slabs, 3 runs (at most 96 atoms): from 2.3 min (1 face) to 6.3 min (13 faces) on 16 vCPUs, summing to 11 min.", "r²SCAN+U relaxation in a fixed cell, 8 runs (spin-polarised): from 34 s (16 atoms, 42 k-points, 5 steps) to 15 min (48 atoms, 4 k-points, cell with vacuum, 28 steps) on 16 vCPUs (Intel Xeon), summing to 51 min.", "r²SCAN+U single point, 3 runs (16 atoms, spin-polarised): from 19 s to 31 s (both of those: 48 k-points) on 4 vCPUs (Intel Xeon), summing to 79 s.", "r²SCAN+U single point, 6 runs (spin-polarised, cell with vacuum): from 31 s (32 atoms, 9 k-points) to 3.1 min (48 atoms, 8 k-points) on 16 vCPUs (Intel Xeon), summing to 11 min.", "r²SCAN+U single point with band energies (48 atoms, 16 k-points, bands at 38 k-points, spin-polarised, cell with vacuum): 3.5 min on 16 vCPUs (Intel Xeon).", "r²SCAN+U single point with band energies (16 atoms, 24 k-points, bands at 1 k-point, spin-polarised): 15 s on 4 vCPUs (Intel Xeon).", "HSE06 single point with band energies (16 atoms, 24 k-points, bands at 3 k-points, spin-polarised): 50 s on 16 vCPUs (Intel Xeon).", "HSE06 single point, with its SCF unconverged (32 atoms, 9 k-points, spin-polarised, cell with vacuum): 4.6 min on 16 vCPUs (Intel Xeon).", "HSE06 single point (32 atoms, 9 k-points, spin-polarised, cell with vacuum): 66 min on 16 vCPUs (Intel Xeon).", "Together these used 40 vCPU-hours.", "These runs were for 4 cuts of its faces together."]}}